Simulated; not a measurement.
{"material": "amorphous SiO₂/largely crystalline HfO₂ with an oxide layer of V, at 10.9×10¹⁴ cations/cm²", "family": "thinner and thicker dipole layers between amorphous silica and largely crystalline hafnia", "design": {"dopant": "V", "codopant": null, "share": 50, "cations": 12}, "added_cations_1e14_per_cm2": {"V": 10.88}, "method": "Learned potentials made this structure. NEP89 quenched the two films, and PET-MAD relaxed them, and then, with every mass set to 25 u, melted the middle of the stack at 5000 K, held it at 3200 K for 4.5 ps, cooled it to 1400 K in 9 ps and then to 100 K, and relaxed it. r²SCAN at 500 eV (PAW, Γ point, dipole correction) then relaxed it for up to 12 steps, towards 0.12 eV/Å. Atoms tagged 0 stayed where the potentials put them, and those tagged 2 moved as one body. The undoped stacks' and crystalline oxides' values were calculated beforehand in the DFT code, with the same PAW files. A threshold shift is the vacuum step of a blank, which is the same stack with a layer of HfO₂, less this stack's. Each film's order is measured by the strongest Bragg peak of its outermost 12 cations, which is 1 in a perfect crystal. With only that many atoms, even a glass has a sizeable peak by chance. They are mostly atoms that are held during the melt, so either film can be less ordered nearer the layer. A cell counts only if a chain of bonds to oxygen joins the silica to the hafnia. By our own rule, a bond is within 1.25 times the sum of two covalent radii, or 3.1 Å for Ag, Cd, Hg, Tl, Pb, Bi and Po. This test wasn't applied to the blank's cells, or to those of the check against measurements. The blank's layer has as many cations as this one. What HSE06 adds to the blank is taken from a blank with eight.", "check_against_measurements": "At this dose the method failed its check. With La, Al and Y, mean shifts from the blank were 0.37 V off, where predicting no shift gives 0.29, though the three came out in the measured order. From the stack with no layer, which wasn't the check's zero, they were 0.20 V off. The measured values were interpolated or scaled from other doses, and the other elements and quantities are unchecked at this one. No measured shift was compared for V.", "limits": "There is no silicon channel, gate metal or fixed charge, and the layer was put at the interface by hand. The potentials have no explicit long-range electrostatics. PET-MAD's energies favour large dipoles more than r²SCAN's do, so it probably exaggerates differences between layers. The slab's free faces can set its gap. The melt's height is fixed by an assumed volume for each oxide, which the added thickness mostly repeats.", "zero_of_the_shifts": "The blank only adds HfO₂ to HfO₂, which should shift nothing, yet its vacuum step lies 0.41 ± 0.05 V from that of the stack with no layer, for an unknown cause. So the zero of these shifts is unsure by about that much, and those from the blank were mostly more negative than the measured ones.", "threshold_shift_of_all_cells_V": {"mean": -0.652, "standard_error": 0.079, "cells": 111, "mean_from_the_stack_with_no_layer": -0.259}, "r2SCAN": {"vacuum_step_hafnia_less_silica_eV": -0.119, "slab_gap_eV": 1.557, "highest_filled_state_shares": {"O": 0.95, "Si": 0.0, "Hf": 0.05, "V": 0.0}, "lowest_empty_state_shares": {"O": 0.24, "Si": 0.0, "Hf": 0.01, "V": 0.75}, "threshold_shift_V": -1.29, "largest_force_left_eV_per_angstrom": 0.103, "dopants": {"V": {"effective_coordination_number": 3.79, "oxygen_bond_angstrom": 1.715, "share_of_its_oxygens_on_Si": 0.24, "share_of_its_oxygens_on_Hf": 0.48}}, "strongest_Bragg_peak_of_the_outermost": {"Hf": 1.0, "Si": 0.69}, "fewest_bonds_to_cut_to_part_the_films": 5, "Si_O_Si_bridges": 43, "oxygens_on_one_Si": 10, "O_O_bonds": 0}, "structure_from_the_learned_potentials": {"cell_angstrom": [10.5, 10.5, 32.0], "elements": "O O Si O O O O O O O Si O O O Si Si O O Si Si O O Si Si O O Si O Si Si O Si Si Si Si Si O Si Si O Si O Si O O O O O Si O O O O O O Si O O O O O O O Si O O Si O O O O O Hf O O Hf O O O O O Hf Hf Hf O Hf O O O O Hf O O O Hf O O Hf Hf O O O O O O O Hf O O O Hf Hf Hf O O O O O O O O Hf O O O Hf Hf Hf O Hf O Hf O O Hf O O O O Hf Hf Hf O O O O V O V O O O O O V O V O O O V O O O O O O V O O V O O V O V O V O O O V O O V O", "tags": "010111010010110100001001011111000111000000000101000011110111110111111000211212212211112222212211112211211212211121122121221121121222211211221221111111111111111111111111111111111111111111", "positions_angstrom": [[8.918, 8.432, 8.504], [3.178, 0.527, 12.186], [9.775, 1.052, 7.27], [7.833, 10.038, 10.275], [9.869, 8.335, 10.798], [5.602, 0.438, 11.184], [4.837, 8.443, 8.102], [9.386, 6.39, 13.336], [6.283, 1.078, 8.718], [0.777, 1.049, 6.683], [4.641, 7.49, 13.27], [5.702, 6.305, 5.674], [0.258, 0.246, 11.175], [4.958, 6.719, 10.114], [7.134, 6.383, 6.546], [0.015, 9.316, 11.887], [3.78, 4.45, 5.419], [2.109, 9.531, 5.558], [1.842, 8.138, 6.4], [5.511, 2.351, 8.072], [8.542, 7.814, 15.311], [2.535, 3.349, 7.372], [4.111, 5.93, 6.07], [7.902, 3.836, 10.527], [6.579, 3.515, 7.85], [9.537, 9.096, 13.196], [0.493, 1.413, 10.082], [3.061, 9.722, 14.924], [9.66, 7.776, 14.139], [8.456, 8.544, 10.035], [4.159, 5.885, 7.693], [8.142, 3.76, 7.572], [2.794, 3.078, 8.942], [0.475, 3.72, 15.334], [1.517, 3.895, 11.351], [9.822, 4.93, 12.8], [8.94, 2.442, 6.971], [2.239, 0.499, 6.256], [9.228, 8.556, 6.914], [8.087, 7.658, 6.144], [5.133, 6.892, 8.537], [8.111, 5.044, 6.546], [3.501, 2.99, 6.108], [4.367, 2.756, 9.141], [4.866, 2.257, 6.598], [0.369, 2.774, 10.987], [2.849, 6.98, 5.751], [6.618, 4.83, 10.65], [3.508, 9.333, 8.432], [3.264, 0.193, 7.538], [6.653, 6.576, 8.088], [2.259, 8.384, 7.968], [7.438, 7.426, 10.65], [0.708, 5.15, 11.972], [2.614, 3.489, 12.492], [4.246, 10.101, 11.38], [0.204, 7.961, 6.456], [2.306, 4.236, 9.965], [7.515, 2.249, 10.674], [5.725, 6.509, 12.559], [4.464, 8.773, 12.287], [0.272, 0.628, 17.379], [8.663, 4.085, 9.082], [6.851, 0.826, 10.226], [3.548, 9.696, 9.985], [8.741, 4.3, 11.812], [6.26, 6.361, 11.029], [1.934, 1.722, 9.371], [10.038, 3.868, 14.016], [9.102, 10.183, 6.661], [2.8, 1.732, 5.326], [9.939, 0.973, 8.89], [10.386, 8.109, 26.248], [3.924, 10.383, 20.714], [8.707, 0.033, 22.997], [6.885, 2.861, 26.25], [10.37, 7.382, 21.152], [1.638, 4.154, 26.622], [3.385, 1.386, 24.861], [5.24, 5.282, 23.082], [10.384, 9.36, 24.664], [3.385, 2.859, 26.248], [5.298, 1.312, 21.211], [10.379, 9.065, 22.591], [7.013, 0.312, 21.122], [1.676, 6.573, 21.47], [8.636, 1.715, 26.674], [3.385, 6.636, 24.862], [6.886, 6.636, 24.862], [8.634, 9.404, 26.622], [8.636, 5.523, 25.15], [5.112, 2.787, 22.504], [10.386, 6.638, 24.858], [1.634, 1.713, 26.672], [6.511, 1.447, 16.916], [10.386, 2.761, 21.029], [6.932, 7.762, 17.629], [6.947, 3.983, 22.566], [3.386, 8.11, 26.249], [5.135, 1.713, 26.674], [2.594, 2.909, 21.413], [1.629, 7.972, 22.973], [10.385, 1.387, 24.862], [1.872, 5.292, 22.993], [8.347, 5.418, 22.786], [5.136, 6.963, 26.674], [6.979, 9.299, 22.523], [6.884, 9.359, 24.666], [10.384, 4.11, 24.668], [7.712, 2.723, 17.949], [8.781, 1.489, 21.384], [8.521, 6.606, 21.203], [6.887, 8.108, 26.249], [5.25, 7.956, 22.184], [8.953, 9.221, 18.557], [5.131, 4.154, 26.623], [8.632, 4.156, 26.624], [6.518, 10.447, 18.389], [6.886, 1.386, 24.862], [5.109, 10.489, 22.967], [8.638, 6.963, 26.674], [5.135, 0.273, 25.149], [1.631, 10.492, 22.944], [8.277, 2.59, 22.898], [3.385, 4.11, 24.664], [3.583, 4.227, 22.627], [3.372, 9.213, 19.133], [1.634, 0.274, 25.147], [4.647, 2.547, 16.927], [5.135, 5.524, 25.15], [5.134, 9.404, 26.622], [8.634, 0.275, 25.149], [6.885, 4.108, 24.666], [3.657, 5.707, 21.078], [3.198, 9.369, 22.524], [1.633, 9.404, 26.62], [7.349, 8.246, 20.484], [6.421, 5.62, 20.723], [3.385, 9.358, 24.665], [10.385, 2.86, 26.25], [7.281, 4.251, 19.123], [1.634, 5.524, 25.15], [1.634, 6.963, 26.674], [6.597, 3.162, 15.549], [4.094, 4.465, 15.059], [4.327, 8.856, 17.29], [2.213, 10.205, 13.415], [2.76, 8.184, 20.826], [4.552, 9.3, 15.706], [8.536, 8.055, 22.771], [1.796, 2.774, 15.119], [3.338, 0.558, 18.123], [8.508, 5.637, 17.051], [8.786, 5.287, 19.733], [0.344, 0.033, 19.259], [4.718, 2.369, 19.56], [7.393, 8.997, 18.824], [5.63, 0.076, 15.652], [1.022, 0.634, 13.828], [1.165, 5.195, 15.474], [9.467, 1.679, 17.375], [2.758, 7.115, 16.331], [4.836, 7.619, 19.514], [7.143, 2.933, 20.672], [3.2, 6.802, 13.646], [1.187, 4.905, 20.278], [6.413, 5.83, 15.44], [3.609, 2.195, 18.273], [2.2, 3.132, 18.582], [1.5, 8.902, 12.442], [5.064, 6.759, 20.926], [10.144, 3.154, 16.594], [4.164, 1.954, 14.13], [3.207, 3.197, 14.149], [1.374, 9.182, 18.843], [2.018, 6.661, 15.024], [5.25, 8.047, 14.688], [1.345, 3.23, 20.308], [10.06, 10.204, 20.908], [8.372, 0.903, 16.317], [9.316, 1.314, 19.15], [5.597, 4.374, 16.061], [1.407, 1.106, 19.813], [0.66, 7.767, 14.784], [7.606, 6.751, 16.352], [5.797, 4.762, 17.74]]}, "structure_after_r2SCAN": {"cell_angstrom": [10.5, 10.5, 32.0], "elements": "O O Si O O O O O O O Si O O O Si Si O O Si Si O O Si Si O O Si O Si Si O Si Si Si Si Si O Si Si O Si O Si O O O O O Si O O O O O O Si O O O O O O O Si O O Si O O O O O Hf O O Hf O O O O O Hf Hf Hf O Hf O O O O Hf O O O Hf O O Hf Hf O O O O O O O Hf O O O Hf Hf Hf O O O O O O O O Hf O O O Hf Hf Hf O Hf O Hf O O Hf O O O O Hf Hf Hf O O O O V O V O O O O O V O V O O O V O O O O O O V O O V O O V O V O V O O O V O O V O", "tags": "010111010010110100001001011111000111000000000101000011110111110111111000211212212211112222212211112211211212211121122121221121121222211211221221111111111111111111111111111111111111111111", "positions_angstrom": [[8.918, 8.432, 8.504], [3.198, 0.613, 12.138], [9.775, 1.052, 7.27], [7.858, 10.073, 10.273], [9.913, 8.397, 10.784], [5.626, 0.5, 11.179], [4.837, 8.443, 8.102], [9.483, 6.495, 13.329], [6.283, 1.078, 8.718], [0.777, 1.049, 6.683], [4.765, 7.627, 13.29], [5.702, 6.305, 5.674], [0.274, 0.318, 11.183], [4.984, 6.728, 10.116], [7.134, 6.383, 6.546], [0.069, 9.378, 11.87], [3.78, 4.45, 5.419], [2.109, 9.531, 5.558], [1.842, 8.138, 6.4], [5.511, 2.351, 8.072], [8.633, 7.97, 15.292], [2.535, 3.349, 7.372], [4.111, 5.93, 6.07], [7.941, 3.874, 10.554], [6.579, 3.515, 7.85], [9.597, 9.189, 13.173], [0.496, 1.459, 10.072], [3.226, 9.876, 14.854], [9.75, 7.886, 14.131], [8.487, 8.582, 10.039], [4.159, 5.885, 7.693], [8.142, 3.76, 7.572], [2.794, 3.078, 8.942], [0.668, 3.889, 15.304], [1.553, 3.958, 11.323], [9.897, 5.029, 12.785], [8.94, 2.442, 6.971], [2.239, 0.499, 6.256], [9.228, 8.556, 6.914], [8.087, 7.658, 6.144], [5.133, 6.892, 8.537], [8.111, 5.044, 6.546], [3.501, 2.99, 6.108], [4.367, 2.756, 9.141], [4.866, 2.257, 6.598], [0.397, 2.833, 10.964], [2.849, 6.98, 5.751], [6.656, 4.865, 10.679], [3.508, 9.333, 8.432], [3.264, 0.193, 7.538], [6.653, 6.576, 8.088], [2.259, 8.384, 7.968], [7.473, 7.461, 10.647], [0.744, 5.234, 11.897], [2.672, 3.593, 12.447], [4.268, 10.167, 11.358], [0.204, 7.961, 6.456], [2.32, 4.271, 9.92], [7.55, 2.283, 10.68], [5.784, 6.595, 12.562], [4.506, 8.852, 12.261], [0.603, 0.87, 17.293], [8.663, 4.085, 9.082], [6.878, 0.864, 10.225], [3.567, 9.727, 9.975], [8.794, 4.362, 11.829], [6.293, 6.402, 11.033], [1.938, 1.729, 9.36], [10.185, 4.005, 14.017], [9.102, 10.183, 6.661], [2.8, 1.732, 5.326], [9.939, 0.973, 8.89], [10.806, 8.52, 26.184], [4.341, 10.752, 20.651], [9.123, 0.412, 22.93], [7.306, 3.272, 26.186], [10.775, 7.748, 21.092], [2.059, 4.565, 26.558], [3.806, 1.797, 24.797], [5.635, 5.683, 22.995], [10.804, 9.772, 24.6], [3.806, 3.271, 26.184], [5.716, 1.675, 21.155], [10.779, 9.428, 22.543], [7.424, 0.67, 21.054], [2.086, 6.952, 21.412], [9.056, 2.126, 26.611], [3.806, 7.048, 24.799], [7.307, 7.047, 24.798], [9.055, 9.815, 26.558], [9.056, 5.935, 25.086], [5.502, 3.178, 22.415], [10.807, 7.049, 24.795], [2.055, 2.124, 26.609], [6.796, 1.665, 16.887], [10.732, 3.148, 20.855], [7.179, 7.891, 17.636], [7.351, 4.356, 22.513], [3.806, 8.521, 26.186], [5.556, 2.125, 26.61], [2.936, 3.333, 21.333], [2.033, 8.367, 22.911], [10.806, 1.798, 24.798], [2.282, 5.688, 22.929], [8.747, 5.79, 22.679], [5.557, 7.375, 26.61], [7.393, 9.669, 22.48], [7.305, 9.77, 24.602], [10.805, 4.522, 24.604], [7.937, 2.949, 17.914], [9.173, 1.856, 21.338], [8.948, 6.955, 21.102], [7.308, 8.52, 26.185], [5.681, 8.324, 22.142], [9.232, 9.467, 18.384], [5.552, 4.566, 26.559], [9.053, 4.567, 26.56], [6.772, 10.646, 18.32], [7.306, 1.798, 24.799], [5.526, 10.889, 22.901], [9.058, 7.374, 26.611], [5.556, 0.684, 25.086], [2.056, 10.894, 22.861], [8.693, 2.97, 22.836], [3.806, 4.521, 24.6], [3.986, 4.604, 22.573], [3.78, 9.548, 19.106], [2.055, 0.685, 25.083], [4.932, 2.823, 16.837], [5.556, 5.935, 25.086], [5.555, 9.815, 26.559], [9.055, 0.686, 25.085], [7.306, 4.52, 24.602], [4.05, 6.06, 20.996], [3.603, 9.766, 22.474], [2.054, 9.816, 26.556], [7.748, 8.575, 20.411], [6.788, 5.962, 20.63], [3.806, 9.77, 24.601], [10.806, 3.271, 26.186], [7.619, 4.578, 19.024], [2.055, 5.935, 25.086], [2.055, 7.375, 26.611], [6.878, 3.361, 15.459], [4.311, 4.579, 14.94], [4.553, 9.06, 17.204], [2.271, 10.298, 13.399], [3.201, 8.539, 20.786], [4.758, 9.55, 15.635], [8.938, 8.423, 22.693], [1.962, 2.918, 15.072], [3.715, 0.863, 18.057], [8.682, 5.741, 16.947], [9.126, 5.627, 19.618], [0.741, 0.379, 19.206], [5.097, 2.689, 19.47], [7.696, 9.21, 18.732], [5.818, 0.335, 15.597], [1.097, 0.736, 13.838], [1.369, 5.353, 15.438], [9.756, 1.868, 17.332], [2.822, 7.336, 16.415], [5.262, 7.987, 19.484], [7.531, 3.295, 20.613], [3.335, 6.97, 13.734], [1.548, 5.33, 20.175], [6.586, 6.017, 15.293], [3.947, 2.511, 18.221], [2.569, 3.513, 18.496], [1.558, 8.982, 12.417], [5.462, 7.112, 20.895], [10.374, 3.39, 16.61], [4.289, 2.064, 14.028], [3.368, 3.33, 14.085], [1.768, 9.527, 18.838], [2.138, 6.875, 15.082], [5.448, 8.276, 14.628], [1.712, 3.66, 20.206], [10.479, 10.557, 20.842], [8.632, 1.109, 16.276], [9.634, 1.57, 19.074], [5.837, 4.537, 15.959], [1.79, 1.49, 19.699], [0.74, 7.923, 14.792], [7.739, 6.873, 16.321], [6.082, 5.008, 17.617]]}, "notes_on_the_results": {"note": "This is one small cell. Its step scatters from cell to cell by 0.6 to 1.2 V, depending on the layer, so only the mean of many is a prediction. A state's shares are as the DFT code divides it among the atoms, and another division would give other shares. In 27 of the 111 cells in the mean, cutting 3 bonds or fewer would part the two films. The other 84 have a mean shift of −0.61 ± 0.08 V."}, "run_times": ["melt and quench of 2 cells with the learned potential PET-MAD, 64 runs (186 atoms): 2,496 to 8,073 s each on 4 vCPUs (AMD EPYC, Intel Xeon).", "r²SCAN relaxation, 127 runs (186 atoms): 136 to 1,476 s each on 16 vCPUs (AMD EPYC, Intel Xeon).", "HSE06 single point, 4 runs (186 atoms): 783 to 1,793 s each on 16 vCPUs (AMD EPYC, Intel Xeon)."]}